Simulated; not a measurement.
{"formula": "Ba2Cu2ThSe5", "space_group": "C2/m", "property": "electric field gradients and quadrupole couplings", "method": {"name": "r²SCAN+rVV10", "program": "dft", "known_error": "In our tests on 74 crystals, 83 quadrupole couplings of various elements lay typically 10% from the measured ones, and within 25% four times in five, though small ones can be far off."}, "notes": ["The gradients are for atoms at rest. Vzz is the tensor's principal value of largest size. A coupling is the size of eQVzz/h, for the isotope's tabulated quadrupole moment Q (Stone, IAEA, INDC(NDS)-0833, 2021). A site's number counts its element's sites in the structure's order.", "Spin–orbit coupling is left out, which can move the gradients at and beside Th. In our tests it moved some heavy elements' by next to nothing, and Bi's in Bi₂Se₃ by over half.", "We haven't compared a gradient at Th with measurement, so the known error doesn't cover it.", "The remaining notes are on the crystal's structure and ground state.", "r²SCAN+rVV10 puts Cu's and Ag's filled d levels too high, so such a compound's gap is typically 0.6 to 1.1 eV too narrow, and can close."], "caution": "Some of these results are doubtful; see the notes after them.", "values": {"sites": {"Ba": {"Vzz_1e21_V_per_m2": 5.19, "asymmetry": 0.51, "isotope": "137Ba", "quadrupole_coupling_size_MHz": 29.6, "highest_NQR_line_MHz": 15.4}, "Cu": {"Vzz_1e21_V_per_m2": 1.22, "asymmetry": 0.1, "Vzz_axis": "towards a neighbouring Se", "isotope": "63Cu", "quadrupole_coupling_size_MHz": 6.51, "highest_NQR_line_MHz": 3.26}, "Th": {"Vzz_1e21_V_per_m2": -15.7, "asymmetry": 0.94, "isotope": "229Th", "quadrupole_coupling_size_MHz": 1178, "highest_NQR_line_MHz": 315}, "Se1": {"Vzz_1e21_V_per_m2": 15.3, "asymmetry": 0.29}, "Se2": {"Vzz_1e21_V_per_m2": 12.2, "asymmetry": 0.84}, "Se3": {"Vzz_1e21_V_per_m2": 8.43, "asymmetry": 0.03}}}, "structure": {"cell": {"a": 14.08, "b": 4.255, "c": 9.734, "beta": 115.63}, "sites": [["Ba", "4i", 0.1753, 0, 0.6928], ["Cu", "4i", 0.4482, 0, 0.7084], ["Th", "2a", 0, 0, 0], ["Se", "2d", 0, 0.5, 0.5], ["Se", "4i", 0.149, 0, 0.3165], ["Se", "4i", 0.3807, 0, 0.0652]], "relaxed_in": "r²SCAN+rVV10", "starting_structure": "a calculated one from the Open Quantum Materials Database"}, "ground_state": {"method": "r²SCAN+rVV10", "program": "dft", "energy_above_hull_meV_per_atom": 0, "magnetic_order": "none"}, "notes_on_the_results": {"notes": ["By Löwdin's projections, Cu's d orbitals hold 9.79 electrons, and dxy + dx²−y² − (dxz + dyz)/2 − dz² is +0.01, with z along the axis of Vzz. These counts move charge from anions to cations, so they compare only between sites with like neighbours, and to about 0.03 electron. A positive imbalance makes Vzz more positive, but uneven p orbitals, which aren't counted, often outweigh it.", "Where the asymmetry is near 1, Vzz's sign and axis say little."]}, "run_times": {"this_property": ["r²SCAN+rVV10 single point with electric field gradients (10 atoms, 144 k-points): 40 s on 4 vCPUs (AMD EPYC).", "r²SCAN+rVV10 single point (10 atoms, 144 k-points): 47 s on 4 vCPUs (AMD EPYC).", "Together these used 5.8 vCPU-minutes."]}}